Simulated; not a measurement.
{"fragment": "CH2CHNH2", "formula": "C2H5N", "face": "CoSi₂(110)", "about": "Part of a network of reactions for the thermal atomic layer deposition of CoSi2 on itself. The slab was cut from the crystal at rev-vdW-DF2's lattice (a = 5.349 Å), and is 7.6 Å thick, with its lowest 60% of atoms held and Co and Si outermost. In rev-vdW-DF2 its surface energy is 16% above that of the lowest face that was tried, (111), at chemical potentials midway between those of the film's equilibria with its two neighbouring solids. In rev-vdW-DF2's tests of this slab with Cl, CO and an adatom, a finer k-mesh than the energies' moved an energy of adsorption by up to 0.03 eV (1.8%), a wider cell (where the site was the same) by 0.02 eV (1.3%), and more held layers by 0.03 eV (1.8%), where the percentages are of those energies' mean size.", "method": "Plane-wave PAW DFT. rev-vdW-DF2 made the structures and vibrations, from starts that learned potentials proposed, and r²SCAN+rVV10, optB88-vdW and RPBE are single points on those structures. optB88-vdW is close kin to rev-vdW-DF2, so their agreement shows little, and RPBE has no dispersion, so it binds large fragments too weakly. A star marks what is adsorbed. Each fragment is alone in its cell on a clean face, where a film that grows is crowded and rough. Energies are electronic, with no zero-point energy unless they say so. The slab is Co30Si60, with its lowest 54 atoms held, in a cell of 1.21 nm² by 22.5 Å, with a dipole correction. Its k-mesh is 2×2 shifted for structures and 3×3 shifted for energies, which are extrapolated from a Gaussian smearing of 0.2 eV. Each energy had a search for lower electronic states. rev-vdW-DF2's also tested for a magnet, and the other methods have spin only where it found one. Free molecules and solids were relaxed in rev-vdW-DF2 too, in cells and meshes of their own, and each method has one cutoff for them and the slab. Atoms count as bonded within 1.22 times the sum of their covalent radii plus 0.1 Å, and hollows of different stacking aren't told apart. Wavenumbers are with the slab held still, so by the reduced mass the stretch of a bond to one of its atoms is too low, by up to about half where that atom is much the lighter.", "search": "The learned potential PET-MAD relaxed 112 starts, which were made by docking it at random sites. It then tried 64 changes to the lowest. Another learned potential relaxed 144 more starts. DFT relaxed 5 of the proposed structures.", "known_errors": ["Against 9 binding energies of H, O and small molecules on Ru, Rh and Ir, derived from measurements, the mean absolute error was 0.33 eV (29% of the mean size) in rev-vdW-DF2, 0.49 (43%) in r²SCAN+rVV10, 0.33 (29%) in optB88-vdW and 0.29 (25%) in RPBE. In rev-vdW-DF2, all of them were too strong. RPBE's error is mostly that of NH₃ and two alkanes, which it binds too weakly or not at all. In rev-vdW-DF2, 7 differences between them of over 0.2 eV (0.61 on average) were 25% off, and 100% had the right sign. So rev-vdW-DF2 missed our pass mark (0.2 eV and 25%, with differences under 50% off and 85% right in sign). Trends between faces are barely tested. No measured case had a halogen, a precursor or a large ligand, or was on Mo or a compound.", "A random 75 early fragments were searched again, about three times as hard and from another seed. In rev-vdW-DF2 that found a state over 0.1 eV lower (3% of a mean formation energy) in 6 of them, by at most 0.8 eV. The larger ones among them had had about 50 to 65 starts on PET-MAD, where later ones have 112."], "adsorption_energy_eV": {"reaction": "CH2CHNH2(g) → CH2CHNH2*", "rev-vdW-DF2": -1.54, "r²SCAN+rVV10": -1.8, "optB88-vdW": -1.55, "RPBE": -0.64, "range": "1.16 eV, 84% of their mean size (0.26 eV without RPBE)", "signs": "agree"}, "formation_energy_eV": {"reaction": "2 CH4(g) + NH3(g) → CH2CHNH2* + 3 H2(g)", "rev-vdW-DF2": 1.26, "r²SCAN+rVV10": 1.33, "optB88-vdW": 1.21, "RPBE": 2.39, "range": "1.18 eV, 76% of their mean size (0.12 eV without RPBE)", "signs": "agree"}, "desorption": {"about": "Whole, by detailed balance with an ideal gas, assuming that every collision sticks with no barrier, on 15 sites a nm². It may react sooner. The adsorbate's atoms vibrate harmonically on a rigid slab, with imaginary modes and those under 50 cm⁻¹ raised to that, which understates the entropy of what is loosely bound.", "°C": [200, 300, 400], "rev-vdW-DF2_zero_point_change_on_adsorbing_eV": 0.08, "free_energy_of_adsorption_at_10_Pa_eV": {"rev-vdW-DF2": [-0.11, 0.18, 0.47], "r²SCAN+rVV10": [-0.38, -0.09, 0.2], "optB88-vdW": [-0.13, 0.16, 0.45]}, "log10_rate_constant_per_s": {"rev-vdW-DF2": [2.9, 5.6, 7.5], "r²SCAN+rVV10": [0.1, 3.3, 5.5], "optB88-vdW": [2.8, 5.5, 7.4], "range": [2.8, 2.3, 2.0]}, "unbound_at_this_structure_or_too_weakly_bound_for_a_rate_in": ["RPBE"]}, "in_rev-vdW-DF2": {"bonded": "C to 1 Si (×2); N to 1 Co", "bonds_to_the_slab_Å": {"C1–Si(s)": [1.96], "C4–Si(s)": [1.93], "N6–Co(s)": [2.08]}, "own_bonds_Å": {"C1–H2": 1.1, "C1–H3": 1.1, "C1–C4": 1.53, "C4–H5": 1.1, "C4–N6": 1.51, "N6–H7": 1.03, "N6–H8": 1.02}, "bader_charge_e": -1.07, "bader_charges_e": {"C1": -0.59, "H2": 0.03, "H3": 0.01, "C4": -0.31, "H5": 0.02, "N6": -0.98, "H7": 0.37, "H8": 0.38}, "work_function_eV": {"clean": 5.09, "with_it": 4.29}, "d_band_centre_of_the_bonded_atoms_when_clean_eV": -1.17, "largest_move_of_a_slab_atom_Å": 0.33, "wavenumbers_cm-1": "82 162 243 348 407 469 530 587 640 852 981 1012 1035 1071 1130 1186 1302 1370 1553 2923 2958 2979 3314 3406", "poses_and_their_eV_above_it_on_the_structures_mesh": [["C to 1 Si (×2); N to 1 Co", 0.0], ["C to 1 Si (×2); N to 1 Co", 0.03], ["C to 1 Si; C to 1 Co; N to 1 Co", 0.34], ["C to 1 Si (×2); N to 1 Co", 0.4]], "structure_Å": "C1 0.00 0.00 1.79; H2 0.09 0.90 2.41; H3 0.65 -0.77 2.24; C4 -1.46 -0.45 1.70; H5 -2.09 0.12 2.40; N6 -1.72 -1.92 1.93; H7 -0.85 -2.40 2.19; H8 -2.39 -2.06 2.69; Si(s) 0.72 0.46 0.03; Si(s) -2.13 -0.29 -0.10; Co(s) -2.50 -2.68 0.15"}, "run_times": ["a search for a fragment's poses with the learned potential PET-MAD (98 atoms): 442 s on 16 vCPUs (Intel Xeon).", "relaxations with a learned potential, and not DFT (98 atoms): 29 s on one shared H100.", "rev-vdW-DF2 relaxation of a slab, 6 runs (90 to 98 atoms): 25 to 319 s each on 16 vCPUs (AMD EPYC, Intel Xeon).", "rev-vdW-DF2 single point on a slab, with a search for lower electronic states, 3 runs (90 to 98 atoms): 28 to 749 s each on 16 vCPUs (AMD EPYC, Intel Xeon).", "r²SCAN+rVV10 single point on a slab, with a search for lower electronic states, 2 runs (90 to 98 atoms): 140 to 234 s each on 16 vCPUs (AMD EPYC, Intel Xeon).", "optB88-vdW single point on a slab, with a search for lower electronic states, 2 runs (90 to 98 atoms): 35 to 46 s each on 16 vCPUs (AMD EPYC, Intel Xeon).", "RPBE single point on a slab, with a search for lower electronic states, 2 runs (90 to 98 atoms): 47 to 50 s each on 16 vCPUs (AMD EPYC, Intel Xeon).", "rev-vdW-DF2 force constants of an adsorbate by finite differences in the DFT code, 2 runs (98 atoms): 331 to 343 s each on 16 vCPUs (AMD EPYC, Intel Xeon)."]}